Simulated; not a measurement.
{"formula": "B0.923Ga0.077P", "space_group": "F-43m", "property": "random alloy", "of": {"alloy": "B1-xGaxP", "x": 0.077}, "method": {"name": "r²SCAN on a special quasirandom cell of 130 atoms, at 0 K and without the entropy of mixing; the gap is HSE06's without spin–orbit coupling, self-consistent on one k-point, plus what a dense mesh adds in the end members, and with degenerate band edges averaged", "program": "The DFT code, and icet 4.0 for the arrangement", "known_error": "In our tests on 14 alloys of tetrahedral semiconductors, the gap (with spin–orbit coupling, where that was calculated) was on average 0.2 eV narrower than the measured one (mostly at low temperature); and outside the nitrides the bowing was on average 0.1 eV off, and usually too small."}, "notes": ["In our tests two codes' mixing energies differed by up to 1.3 meV per atom, which here would be 0.04 eV in the interaction parameter.", "The distances are means over each shared site's 4 nearest atoms.", "Our list of phases has no other structure of this formula, so none was compared.", "Coordinates of k are in the reciprocal axes of the conventional cell."], "structure": {"cell": {"a": 4.608}, "sites": [[{"B": 0.923, "Ga": 0.077}, "4a", 0, 0, 0], ["P", "4c", 0.25, 0.25, 0.25]], "relaxed_in": "r²SCAN", "starting_structure": "one between the relaxed BP and GaP, both begun in the structure of BP, which is a measured one from the Crystallography Open Database"}, "values": {"band_gap_eV": 1.87, "band_gap_with_spin_orbit_eV": 1.86, "gap_type": "indirect", "valence_top_at": "Γ", "conduction_bottom_at": "near k = (0.83, 0, 0)", "bowing_at_this_x_eV": 1.58, "end_members_gaps_in_this_structure_eV": {"BP": 1.96, "GaP": 2.27}, "mixing_energy_meV_per_atom": 67.0, "interaction_parameter_eV_per_shared_site": 1.888, "formation_energy_eV_per_atom": -0.421, "density_g_per_cm3": 3.14, "volume_Å3_per_atom": 12.23, "volume_above_vegards_law_percent": 0.1, "mean_nearest_neighbour_distances_Å": {"B–P": 1.98, "Ga–P": 2.22}}, "ground_state": {"method": "r²SCAN", "program": "dft", "energy_above_hull_meV_per_atom": 67}, "notes_on_the_results": {"notes": ["The structure is the supercell's average, in BP's symmetry, and the atoms lie up to 0.33 Å from its sites. A learned potential took the relaxation's first steps, and DFT finished it.", "The formation energy is relative to α-rhombohedral B, α-Ga and black P (measured enthalpies usually start from red P or else from white P, which lies higher)."]}, "run_times": {"this_property": ["r²SCAN single point, 6 runs (2 atoms): from 3 s (12×12×12 k-mesh) to 8 s (520 k-points) on 4 vCPUs, summing to 31 s.", "r²SCAN relaxation, 2 runs (2 atoms): 4 s (7×7×7 k-mesh, 5 steps) and 4 s (6×6×6 k-mesh, 4 steps) on 4 vCPUs.", "r²SCAN relaxation (130 atoms, 2×2×2 k-mesh, 4 steps): 57 s on 16 vCPUs (AMD EPYC).", "r²SCAN single point with band energies, 7 runs (2 atoms): from 3 s (7×7×7 k-mesh, bands at 97 k-points) to 5 s (65 k-points, bands at 5 k-points) on 4 vCPUs, summing to 28 s.", "r²SCAN single point with band energies (130 atoms, 1 k-point, bands at 16 k-points): 67 s on 16 vCPUs (AMD EPYC).", "The learned potential PET-MAD, first guess at the structure, which DFT may not use (2 atoms): 16 s on 4 vCPUs (AMD EPYC).", "The learned potential PET-MAD, relaxations of the shaken end members, with the choice of their supercell (130 atoms): 42 s on 4 vCPUs (Intel Xeon).", "HSE06 single point with band energies, 4 runs (2 atoms, bands at 5 k-points): from 6 s to 9 s (both of those: 65 k-points) on 16 vCPUs (AMD EPYC), summing to 31 s.", "icet and the learned potential PET-MAD, search for a special quasirandom structure, and its relaxation to start DFT from (130 atoms): 33 s on 4 vCPUs (Intel Xeon).", "r²SCAN+SOC single point with band energies, 2 runs (2 atoms, 65 k-points, bands at 5 k-points): 3 to 7 s each on 4 vCPUs (AMD EPYC).", "HSE06 single point with unfolded bands (130 atoms, 1 k-point, bands at 3 k-points): 10 min on 16 vCPUs (AMD EPYC).", "Together these used 3.6 vCPU-hours.", "Its runs, timed or not, include those on its pure end members."]}}